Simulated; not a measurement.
{"formula": "AsPO4", "space_group": "Pnma", "property": "core-level binding energy in X-ray photoemission", "of": {"line": "O 1s"}, "method": {"name": "HSE06 without the valence electrons' spin–orbit coupling, with a core electron taken out of one atom in a supercell of 48 atoms, and the valence electrons relaxed (ΔSCF)", "program": "our DFT code", "known_error": "In our tests without moments, this calculation in HSE06 missed 25 measured lines of B to Ti by 0.45 eV on average, mostly on the low side."}, "notes": ["The hole leaves the supercell charged. Our DFT code adds 0.76 eV for its periodic images, with the electrons' permittivity of 3.1 to 3.5 that it gives in r²SCAN.", "Counted from the valence band's top, an energy tells as much of that top as of the atom's charge, and a spectrum that is counted from the Fermi level would lie higher.", "The sites of O are numbered as the structure lists them, and a value without a site is the mean over its atoms.", "The energies are the calculation's own, with no measured line to set their scale. In the supercell, our DFT code's search for a lower state of the electrons was off. Satellites, vibrations and surfaces are left out.", "The remaining notes are on the crystal's structure and ground state.", "The gap in r²SCAN+rVV10 is typically 20 to 30% too narrow, by our tests."], "values": {"binding_energy_from_the_valence_band_top_eV": 528.08, "binding_energy_from_the_valence_band_top_by_site_eV": {"O1": 528.52, "O2": 526.98, "O3": 528.41}, "counted_from": "the valence band's top"}, "structure": {"cell": {"a": 8.301, "b": 5.04, "c": 7.108}, "sites": [["As", "4c", 0.2494, 0.25, 0.1998], ["P", "4c", 0.0782, 0.25, 0.819], ["O", "4c", 0.2333, 0.25, 0.9457], ["O", "4c", 0.4208, 0.25, 0.5827], ["O", "8d", 0.0971, 0.0043, 0.6863]], "relaxed_in": "r²SCAN+rVV10", "starting_structure": "a measured one from the Crystallography Open Database"}, "ground_state": {"method": "r²SCAN+rVV10", "program": "our DFT code", "energy_above_hull_meV_per_atom": 0, "magnetic_order": "none"}, "notes_on_the_results": {"notes": ["The same calculation in plain r²SCAN gives a mean of 529.42 eV. Part of that difference is the core's own, and alike in all of the element's crystals.", "The remaining notes are on the crystal's structure and ground state.", "An estimate puts this formula's other structure higher. It rests on a stored DFT result in VASP's r²SCAN+D4, shifted by a fit to the scale of our DFT code's r²SCAN+rVV10. Only the shift depends on a structure that a learned potential relaxed."]}, "run_times": {"this_property": ["Our DFT code, HSE06 single point (24 atoms, 18 k-points): 22 s on 16 vCPUs (AMD EPYC).", "Our DFT code, r²SCAN DFPT permittivity and Born charges with their ground state (24 atoms, 36 k-points, further k-points of its own for the field's response): 15 s on 16 vCPUs (AMD EPYC).", "pydefect, image-charge correction: 2 s on 4 vCPUs (Intel Xeon).", "Our DFT code, HSE06 ΔSCF core-level binding energy from a ground state and a spin-polarised core-hole run, 3 runs (48 atoms, 9 k-points): 8.9 to 14 min each on 16 vCPUs (AMD EPYC), summing to 34 min.", "Our DFT code, r²SCAN+rVV10 single point (24 atoms, 18 k-points): 8 s on 4 vCPUs (AMD EPYC).", "Our DFT code, r²SCAN single point (24 atoms, 18 k-points): 8 s on 4 vCPUs (AMD EPYC).", "Our DFT code, r²SCAN ΔSCF core-level binding energy from a ground state and a spin-polarised core-hole run, 3 runs (48 atoms, 9 k-points): 35 to 49 s each on 16 vCPUs (AMD EPYC), summing to 2.0 min.", "Together these used 9.8 vCPU-hours."]}}